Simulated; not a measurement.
{"formula": "CsRbHfO3", "space_group": "C2/c", "property": "electric field gradients and quadrupole couplings", "method": {"name": "r²SCAN", "program": "dft", "known_error": "In our tests on 74 crystals, 83 quadrupole couplings of various elements lay typically 10% from the measured ones, and within 25% four times in five, though small ones can be far off."}, "notes": ["The gradients are for atoms at rest. Vzz is the tensor's principal value of largest size. A coupling is the size of eQVzz/h, for the isotope's tabulated quadrupole moment Q (Stone, IAEA, INDC(NDS)-0833, 2021). A site's number counts its element's sites in the structure's order.", "Spin–orbit coupling is left out, which can move the gradients at and beside Hf. In our tests it moved some heavy elements' by next to nothing, and Bi's in Bi₂Se₃ by over half.", "The remaining notes are on the crystal's structure and ground state.", "The gap in r²SCAN is typically 20 to 30% too narrow, by our tests."], "caution": "Some of these results are doubtful; see the notes after them.", "structure": {"cell": {"a": 6.67, "b": 12.977, "c": 5.917, "beta": 95.64}, "sites": [["Cs", "4e", 0, 0.2511, 0.25], ["Rb", "4e", 0, 0.5873, 0.25], ["Hf", "4e", 0, 0.9515, 0.25], ["O", "4e", 0, 0.8035, 0.25], ["O", "8f", 0.1941, 0.0175, 0.4985]], "relaxed_in": "r²SCAN", "starting_structure": "a calculated one from the Alexandria database"}, "values": {"sites": {"Cs": {"Vzz_1e21_V_per_m2": -10.7, "asymmetry": 0.81, "isotope": "133Cs", "quadrupole_coupling_size_MHz": 0.886, "highest_NQR_line_MHz": 0.177}, "Rb": {"Vzz_1e21_V_per_m2": 5.46, "asymmetry": 0.85, "Vzz_axis": "at 55° to its shortest bond (to O)", "isotope": "87Rb", "quadrupole_coupling_size_MHz": 17.6, "highest_NQR_line_MHz": 9.8}, "Hf": {"Vzz_1e21_V_per_m2": -13.7, "asymmetry": 0.07, "isotope": "177Hf", "quadrupole_coupling_size_MHz": 1116, "highest_NQR_line_MHz": 239}, "O1": {"Vzz_1e21_V_per_m2": 2.1, "asymmetry": 0.71, "isotope": "17O", "quadrupole_coupling_size_MHz": 1.3, "highest_NQR_line_MHz": 0.361}, "O2": {"Vzz_1e21_V_per_m2": -1.47, "asymmetry": 0.63, "isotope": "17O", "quadrupole_coupling_size_MHz": 0.908, "highest_NQR_line_MHz": 0.255}}}, "ground_state": {"method": "r²SCAN", "program": "dft", "energy_above_hull_meV_per_atom": 19, "magnetic_order": "none"}, "notes_on_the_results": {"notes": ["Where the asymmetry is near 1, Vzz's sign and axis say little.", "The remaining notes are on the crystal's structure and ground state.", "The crystal lies 19 meV per atom above another structure of this formula, one from our own calculations in space group P2_1/m."]}, "run_times": {"this_property": ["r²SCAN single point with electric field gradients (12 atoms, 160 k-points): 38 s on 4 vCPUs (Intel Xeon)."]}}